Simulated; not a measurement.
{"formula": "Hf2ON2", "space_group": "P1", "property": "effective masses", "method": {"name": "r²SCAN without spin–orbit coupling or phonons, as the bare bands' conductivity masses, averaged over each edge's carriers at 300 K", "program": "The DFT code and BoltzTraP2 26.3.1", "known_error": "In our tests against HSE06 with spin–orbit coupling, r²SCAN's mean masses were 8% off for the electrons of 12 semiconductors and 13% off for the holes of nine, which were mostly too light."}, "notes": ["A carrier's mass is the harmonic mean over directions.", "The distance to the next band is the least at one k-point, among the states within 0.1 eV of the edge.", "Coordinates of k are in the reciprocal axes of the conventional cell.", "The remaining notes are on the crystal's structure and ground state.", "The gap in r²SCAN is typically 20 to 30% too narrow, by our tests."], "values": {"electron_mass_mₑ": 0.68, "electron_masses_by_direction_mₑ": {"at 21° from [110]": 0.62, "at 6° from [1−11]": 0.68, "at 15° from [011]": 0.74}, "electron_density_of_states_mass_mₑ": 0.67, "effective_density_of_conduction_states_at_300_K_per_cm3": 1.4e+19, "conduction_bottom_at": "Γ", "distance_to_the_next_conduction_band_eV": 0.64, "hole_mass_mₑ": 1.7, "hole_masses_by_direction_mₑ": {"at 3° from [101]": 0.92, "at 16° from [1−1−1]": 1.8, "at 19° from the normal to the ac plane": 7.5}, "hole_density_of_states_mass_mₑ": 3.0, "effective_density_of_valence_states_at_300_K_per_cm3": 1.3e+20, "valence_top_at": "near k = (0.21, 0.23, −0.2)", "distance_to_the_next_valence_band_eV": 0.09}, "structure": {"cell": {"a": 8.693, "b": 8.703, "c": 8.711, "alpha": 109.41, "beta": 109.48, "gamma": 109.4}, "sites": [["Hf", "1a", 0, 0, 0], ["Hf", "1a", 0.0041, 0.4779, 0.4836], ["Hf", "1a", 0.0356, 0.2459, 0.776], ["Hf", "1a", 0.2165, 0.453, 0.2399], ["Hf", "1a", 0.2462, 0.6942, 0.9542], ["Hf", "1a", 0.2524, 0.2067, 0.4536], ["Hf", "1a", 0.2951, 0.0305, 0.7478], ["Hf", "1a", 0.4741, 0.7377, 0.6999], ["Hf", "1a", 0.4897, 0.4702, 0.9807], ["Hf", "1a", 0.5128, 0.9926, 0.5034], ["Hf", "1a", 0.534, 0.238, 0.2771], ["Hf", "1a", 0.7265, 0.9631, 0.2468], ["Hf", "1a", 0.7457, 0.7738, 0.5276], ["Hf", "1a", 0.7542, 0.2757, 0.0286], ["Hf", "1a", 0.7777, 0.5151, 0.7393], ["Hf", "1a", 0.9594, 0.7292, 0.2002], ["O", "1a", 0.0379, 0.9679, 0.7528], ["O", "1a", 0.059, 0.7664, 0.0136], ["O", "1a", 0.2295, 0.7636, 0.7345], ["O", "1a", 0.2308, 0.9407, 0.4548], ["O", "1a", 0.4503, 0.9522, 0.2138], ["O", "1a", 0.5137, 0.7352, 0.9625], ["O", "1a", 0.739, 0.7102, 0.2642], ["O", "1a", 0.7595, 0.5234, 0.4709], ["N", "1a", 0.0152, 0.5399, 0.2708], ["N", "1a", 0.2422, 0.4559, 0.5083], ["N", "1a", 0.2614, 0.2543, 0.7178], ["N", "1a", 0.2722, 0.2238, 0.2147], ["N", "1a", 0.2792, 0.5072, 0.0386], ["N", "1a", 0.4709, 0.7168, 0.4452], ["N", "1a", 0.4878, 0.2491, 0.0245], ["N", "1a", 0.5374, 0.2593, 0.5338], ["N", "1a", 0.5427, 0.0201, 0.7604], ["N", "1a", 0.7314, 0.4842, 0.9493], ["N", "1a", 0.7317, 0.7476, 0.7637], ["N", "1a", 0.7742, 0.2159, 0.2572], ["N", "1a", 0.7764, 0.0304, 0.5217], ["N", "1a", 0.954, 0.2124, 0.9752], ["N", "1a", 0.9657, 0.9928, 0.2287], ["N", "1a", 0.9894, 0.4497, 0.721]], "relaxed_in": "r²SCAN", "starting_structure": "a calculated one from the Materials Project"}, "ground_state": {"method": "r²SCAN", "program": "dft", "energy_above_hull_meV_per_atom": 2, "magnetic_order": "none"}, "run_times": {"this_property": ["r²SCAN single point with band energies, 6 runs (40 atoms, 3×3×3 k-mesh): from 33 s (bands at 1 k-point) to 4.8 min (bands at 320 k-points) on 16 vCPUs (AMD EPYC), summing to 19 min.", "BoltzTraP2, band interpolation and Boltzmann transport (40 atoms, 6 bands, 596 irreducible k-points): 5 s on 4 vCPUs (Intel Xeon).", "Together these used 5.0 vCPU-hours."]}}